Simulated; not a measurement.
{"formula": "Rb2NiPdCl6", "space_group": "Fm-3m", "property": "band gap", "method": {"name": "HSE06, without phonons or spin–orbit coupling", "program": "dft", "known_error": "In our tests on 44 magnetic insulators of 3d metals, HSE06 missed the measured gap, mostly an edge of absorption, by 0.7 eV on average, and was usually too wide."}, "notes": ["The least direct gap is taken within one spin.", "HSE06 can hold up moments and open a false gap in a compound that is really a metal, as many with one d electron or a mixed valence are.", "The remaining notes are on the crystal's structure and ground state.", "r²SCAN+U can choose the wrong magnetic order, or give one to a crystal that really has none."], "structure": {"cell": {"a": 9.864}, "sites": [["Rb", "8c", 0.25, 0.25, 0.25], ["Ni", "4a", 0, 0, 0], ["Pd", "4b", 0.5, 0.5, 0.5], ["Cl", "24e", 0.2447, 0, 0]], "relaxed_in": "r²SCAN+U (U = 2.4 eV on Ni)", "starting_structure": "a calculated one from the Open Quantum Materials Database"}, "values": {"band_gap_eV": 1.6, "gap_type": "between opposite spins", "valence_top_at": "L", "conduction_bottom_at": "X", "least_direct_gap_eV": 2.2, "least_direct_gap_at": "X", "sizes_of_the_largest_moments_within_atomic_spheres_μB": {"Ni": 1.59, "Pd": 1.23}}, "ground_state": {"method": "r²SCAN+U", "program": "dft", "energy_above_hull_meV_per_atom": 51, "band_gap_eV": 0.58, "magnetic_order": "ferrimagnetic"}, "notes_on_the_results": {"notes": ["The valence top is in the spin of the negative moments, and the conduction bottom in the other."]}, "run_times": {"this_property": ["HSE06 single point with band energies (10 atoms, 3×3×3 k-mesh, bands at 3 k-points, spin-polarised): 19 s on 16 vCPUs (Intel Xeon)."]}}